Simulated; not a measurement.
{"formula": "Ti2AlN", "space_group": "P6_3/mmc", "property": "relaxed structure and ground state", "method": {"name": "optB88-vdW", "program": "VASP 6.6.1", "in_general": "The crystal is relaxed with density functional theory in VASP, a plane-wave PAW code, using optB88-vdW, a nonlocal van der Waals functional, with spin. DFT starts from a learned potential's guess (PET-MAD or PET-OMat) where that lies near the starting structure, and from the starting structure too where the guess goes far. A few collinear magnetic orders are tried wherever a moment survives, and the relaxation keeps the starting symmetry unless such an order lowers it. All this is at 0 K, for perfectly ordered crystals, without zero-point energy, spin–orbit coupling or a Hubbard U. VASP gives the energies, forces and stresses, and our own optimiser moves the atoms and the cell, with the stress corrected for the finite cutoff."}, "values": {"volume_Å3_per_atom": 13.18, "density_g_per_cm3": 4.31, "formation_energy_eV_per_atom": -1.282, "band_gap_eV": 0.0, "magnetic_order": "none"}, "structure": {"cell": {"a": 2.993, "c": 13.591}, "sites": [["Ti", "4f", "1/3", "2/3", 0.5856], ["Al", "2c", "1/3", "2/3", 0.25], ["N", "2a", 0, 0, 0]], "relaxed_in": "optB88-vdW", "starting_structure": "a calculated one from the Materials Project", "before_relaxation": {"space_group": "P6_3/mmc", "cell": {"a": 2.98, "c": 13.624}, "sites": [["Ti", "4f", "1/3", "2/3", 0.5858], ["Al", "2c", "1/3", "2/3", 0.25], ["N", "2a", 0, 0, 0]]}}, "notes_on_the_results": {"notes": ["Relaxed Ti₂AlN: space group P6_3/mmc, 8 atoms in the primitive cell, 13.18 Å³ per atom, 4.31 g/cm³", "Neighbours: Ti has 3 N at 2.08 Å, 3 Al at 2.82 Å and 9 Ti (3 at 2.90 and 6 at 2.99 Å). Al has 6 Ti at 2.82 Å and 6 Al at 2.99 Å [anticuboctahedron]. N has 6 Ti at 2.08 Å [NTi₆ octahedron].", "Formation energy: −1.282 eV per atom, from hcp Ti (space group P6_3/mmc), fcc Al (space group Fm-3m) and N₂ molecules.", "Magnetism: no moments. No lower state came from starting with parallel spins.", "Band gap (optB88-vdW): none, so it is a metal. The density of states at the Fermi level, averaged over about 0.1 eV, is 0.49 per eV per atom."]}, "run_times": {"this_calculation": ["VASP, optB88-vdW single point, 4 runs (8 atoms): from 31 s (363 k-points, light settings) to 76 s (507 k-points) on 16 vCPUs, summing to 3.4 min.", "The learned potential PET-OMat, finite-difference Hessian to precondition DFT's relaxation, 2 runs (8 atoms): 7 to 9 s each on 4 vCPUs (AMD EPYC).", "VASP, optB88-vdW relaxation, 2 runs (8 atoms, 3 steps): 82 s (300 k-points) and 2.4 min (507 k-points) on 16 vCPUs (AMD EPYC).", "VASP, optB88-vdW single point with band energies (8 atoms, 507 k-points, bands at 108 k-points): 84 s on 16 vCPUs (AMD EPYC).", "Together these used 2.3 vCPU-hours."]}}